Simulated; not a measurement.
{"formula": "CaZnPb", "space_group": "P6_3/mmc", "property": "orbital make-up of the electronic states", "method": {"name": "r²SCAN, with Löwdin's projections of the states", "program": "our DFT code", "known_error": "In our tests on 61 crystals, our DFT code and VASP agreed within 0.05 eV on a centre and 1 point on a share nine times in ten, but another choice of orbitals often changes a share by 10 to 60% of itself, and typically moves a centre by 0.1 eV, or by 0.3 for an early metal's d and 0.7 for a metal's p."}, "notes": ["Our DFT code projects the states on free atoms' orbitals, made orthogonal by Löwdin's method, and our own script averages over energy, so counts and shares are approximate.", "A shell's centre is the mean energy of the middle 80% of its filled states, over all its element's atoms, and its marks are the means around their 10% and 90% points. Its count includes its share of the bonds, so a formally empty shell has one too.", "In our tests against measurement (in arXiv:1505.05245 and arXiv:2007.11150), r²SCAN put the d states of Zn and Cd 1.6 to 3.2 eV too high.", "Energies are from the Fermi level, and states are counted down to −17 eV. A shell may have gaps between its marks, so its centre is a mean and needn't be a level. Weight in a distant band can pull a mark far out, and the centre too.", "Densities of states are of both spins, and are converged to about 5%, except beside narrow peaks and in dips. Those at the Fermi level are averaged over about 0.1 eV, so beside a steep edge they take in its tail.", "The rest of the states lies in shells that aren't named, such as most elements' outer s, or in no orbital, as between the atoms. Most metals' empty p shells aren't projected on, so their neighbours' counts and shares take in part of that weight.", "The empty d shell of Ca is projected on for the shares, and not for the counts.", "The d shell of Ca is wide enough to take in part of the neighbours' states, so its weight at the Fermi level can be too high.", "These states are calculated without spin–orbit coupling, which would split Pb 6p.", "The remaining notes are on the crystal's structure and ground state.", "A real form can lie above another if it is made at high pressure or temperature. DFT can also misrank two forms, as r²SCAN puts rutile above anatase, and hcp Co above bcc."], "structure": {"cell": {"a": 4.623, "c": 8.476}, "sites": [["Ca", "2a", 0, 0, 0], ["Zn", "2c", "1/3", "2/3", 0.25], ["Pb", "2d", "1/3", "2/3", 0.75]], "relaxed_in": "r²SCAN", "starting_structure": "a calculated one from the Materials Project"}, "values": {"filled_shells": {"Zn 3d": {"electrons_per_atom": 10.0, "centre_eV": -8.01, "lower_mark_eV": -8.1, "upper_mark_eV": -7.8}, "Pb 6s": {"electrons_per_atom": 1.8, "centre_eV": -9.32, "lower_mark_eV": -10.3, "upper_mark_eV": -5.1}, "Pb 6p": {"electrons_per_atom": 4.3, "centre_eV": -2.43, "lower_mark_eV": -5.2, "upper_mark_eV": -0.9}}, "states_at_the_fermi_level_per_eV_per_atom": 0.075, "mean_states_per_eV_per_atom_in_ranges_from_the_fermi_level": {"−1.5 to 0 eV": 0.35, "−0.3 to 0 eV": 0.056, "0 to 0.3 eV": 0.22, "0 to 1.5 eV": 0.48}, "shares_at_the_fermi_level_percent": {"Ca 3d": 41, "Pb 6p": 27, "Pb 6s": 3, "Zn 3d": 1, "the rest": 29}, "states_at_the_fermi_level_per_eV_per_atom_of_its_element": {"Ca 3d": 0.092, "Zn 3d": 0.002, "Pb 6s": 0.006, "Pb 6p": 0.06}}, "ground_state": {"method": "r²SCAN", "program": "our DFT code", "energy_above_hull_meV_per_atom": 45, "magnetic_order": "none"}, "notes_on_the_results": {"notes": ["Within 1.5 eV of the Fermi level the density of states, per eV and atom and averaged over about 0.1 eV, is highest (0.68) at −1.00 eV. Within 1.5 eV of the Fermi level it is lowest (0.047) at −0.10 eV.", "The remaining notes are on the crystal's structure and ground state.", "The crystal lies 45 meV per atom above another structure of this formula, one from the Materials Project in space group P6_3mc.", "Spin–orbit coupling takes the ground state's density of states at the Fermi level from 0.08 to 0.11 per eV per atom."]}, "run_times": {"this_property": ["Our DFT code, r²SCAN single point with density of states, 2 runs (6 atoms, 405 k-points, 2,048-point k-mesh for the density of states): 24 to 26 s each on 4 vCPUs (AMD EPYC).", "Of these, the runs added for the analysis of the shells (methods run: r²SCAN) used 96 vCPU-seconds.", "Of these, the runs added for the analysis of the Fermi level (methods run: r²SCAN) used 1.7 vCPU-minutes.", "A calculation may also rest on runs that weren't added for it."]}}